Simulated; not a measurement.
{"formula": "Sr6Mg7H26", "space_group": "C2/m", "property": "band gap", "method": {"name": "HSE06, without phonons or spin–orbit coupling, but for the values that name the coupling", "program": "dft", "known_error": "In our tests on 150 semiconductors to which it gave 1 to 4 eV, HSE06 missed the measured gap by 0.3 eV on average, and was up to about 1 eV too narrow in ionic ones."}, "notes": ["HSE06's band edges were sought on its k-mesh, at points where the ground state's bands lie at or near their edges, and where its own levels pointed to a narrower gap. So a place that symmetry doesn't fix is usually taken from those bands, and is only rough.", "Coordinates of k are in the reciprocal axes of the conventional cell.", "The remaining notes are on the crystal's structure and ground state.", "The measured crystal that matches it was made under high pressure, and may be only metastable at normal pressure."], "structure": {"cell": {"a": 18.14, "b": 5.618, "c": 11.55, "beta": 128.45}, "sites": [["Sr", "4i", 0.1443, 0, 0.4064], ["Sr", "4i", 0.1598, 0, 0.9018], ["Sr", "4i", 0.3512, 0, 0.8455], ["Mg", "2a", 0, 0, 0], ["Mg", "4h", 0, 0.2441, 0.5], ["Mg", "4i", 0.2783, 0, 0.2901], ["Mg", "4i", 0.4844, 0, 0.2207], ["H", "4i", 0.0931, 0, 0.5771], ["H", "4i", 0.1291, 0, 0.1684], ["H", "4i", 0.3503, 0, 0.0764], ["H", "4i", 0.3849, 0, 0.6708], ["H", "4i", 0.4122, 0, 0.4231], ["H", "8j", 0.0124, 0.2264, 0.6789], ["H", "8j", 0.0263, 0.2535, 0.9162], ["H", "8j", 0.2452, 0.2588, 0.6193], ["H", "8j", 0.2483, 0.2662, 0.8537]], "relaxed_in": "r²SCAN", "starting_structure": "a measured one, of the deuterated compound, from the Crystallography Open Database"}, "values": {"band_gap_eV": 3.94, "gap_type": "indirect", "valence_top_at": "near k = (0.84, 0.44, −0.73)", "conduction_bottom_at": "near k = (0.57, 0, −0.53)", "least_direct_gap_eV": 4.32, "least_direct_gap_at": "near k = (0.4, 0, −0.38)", "band_gap_with_spin_orbit_eV": 3.94}, "ground_state": {"method": "r²SCAN", "program": "dft", "energy_above_hull_meV_per_atom": 3, "band_gap_eV": 3.49, "magnetic_order": "none"}, "notes_on_the_results": {"notes": ["Spin–orbit coupling doesn't change the gap in r²SCAN on this structure, and so is taken not to change HSE06's."]}, "run_times": {"this_property": ["HSE06 single point with band energies (39 atoms, 16 k-points, bands at 8 k-points): 39 s on 16 vCPUs (AMD EPYC).", "r²SCAN+SOC single point with band energies (39 atoms, 24 k-points, with a search for the band edges over many further k-points): 27 s on 16 vCPUs (AMD EPYC).", "Together these used 18 vCPU-minutes.", "Of these, the runs added for a study of the band edges with spin–orbit coupling (methods run: r²SCAN+SOC) used 7.2 vCPU-minutes.", "A calculation may also rest on runs that weren't added for it."]}}